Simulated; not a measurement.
{"material": "amorphous Zn₇₇Al₁₆Sn₇ oxide", "family": "amorphous oxide semiconductors", "design": {"base": "Zn", "second": "Al", "second_percent": 16, "third": "Sn", "third_percent": 7, "fourth": null, "fourth_percent": 0}, "nominal_atomic_percent": {"Al": 7.44, "O": 53.49, "Sn": 3.26, "Zn": 35.81}, "method": "One cell of this glass, which learned potentials quenched from the melt and DFT then relaxed. One cell's values scatter about the glass's. Springs kept the hot anions from pairing. So fast a quench leaves more disorder than a real glass has, and the composition may really crystallise or unmix. VASP then calculated the cells in r²SCAN+rVV10 at one k-point, without spin. A cell counts as relaxed if no force is over 0.15 eV/Å. A learned potential proposes how the ions follow a strain or a field, and directions in which it slides are pinned. That can leave one cell's modulus a fifth too high. The moduli are Voigt's averages, an upper bound. Neighbours are counted within 1.32 times the cation's usual distance to its three nearest anions, and their means are over the cations. The mean bond length averages each kind of bond's median. The formation energy is from the elements' crystals and molecules, whose runs had their own cutoff and k-meshes, with no correction. The electrons' responses are plain r²SCAN's. The spectrum is of independent electrons on a finer mesh, with the empty bands raised by HSE06's shift. Tauc's line is fitted where α is 30,000 to 200,000 per cm, and no gap is given where it ends well below the cells' lowest transitions. The index is at 633 nm, from ε∞ in a finite field, with that spectrum's dispersion.", "check_against_measurements": {"summary": "Against measurements on dense films and bulk glasses of oxides and oxynitrides, this method's mean error, and its root-mean-square error in a change, were: density 1% low and 5% (45 cases); Young's modulus 18% low and 21% (29 cases); index 1% high and 3% (34 cases); dielectric constant κ 3% low and 37% (76 cases); Tauc gap 13% low and 23% (31 cases, and 1 with no value). Over amorphous materials of all sorts, they were 1% high and 2% for 50 bond lengths, and 1% high and 13% for 53 coordination numbers. No formation energy or thermal conductivity was compared.", "properties": {"density": {"bar": "met", "least_change_taken_as_resolved": "12%"}, "Young's modulus": {"bar": "missed, with an error in a change of 21% (23% among films), against a bar of 11% and 64% for predicting no change", "least_change_taken_as_resolved": "26%"}, "refractive index": {"bar": "missed, with an error in a change of 4.1% among films, against a bar of 3.5% and 19% for predicting no change", "least_change_taken_as_resolved": "7%"}, "dielectric constant κ": {"bar": "missed, with an error in a change of 37% (45% among films), against a bar of 15% and 90% for predicting no change", "least_change_taken_as_resolved": "57%"}, "mean bond length": {"bar": "missed, with an error in a change of 2.7% among films, against a bar of 2% and 22% for predicting no change", "least_change_taken_as_resolved": "4%"}, "mean coordination number": {"bar": "missed, with an error in a change of 13% (15% among films), against a bar of 10% and 69% for predicting no change", "least_change_taken_as_resolved": "17%"}}}, "atoms_in_the_cell": {"Al": 8, "O": 54, "Sn": 3, "Zn": 36}, "density_g_per_cm3": 5.236, "youngs_modulus_gpa": 112.598, "mean_coordination": 4.298, "mean_bond_length_angstrom": 1.958, "formation_energy_ev_per_atom": -1.915, "bulk_modulus_gpa": 112.718, "shear_modulus_gpa": 42.218, "failures": [], "structure_from_the_learned_potential": {"cubic_cell_side_angstrom": 10.659, "positions_angstrom": {"Al": [[0.728, 3.582, 6.958], [7.621, 9.717, 6.698], [8.442, 3.971, 8.442], [4.641, 10.621, 6.011], [6.876, 6.368, 2.883], [4.215, 10.511, 0.218], [8.802, 7.951, 4.054], [7.519, 2.479, 3.06]], "O": [[8.183, 9.116, 8.307], [1.053, 4.659, 5.555], [9.268, 7.274, 10.07], [7.311, 8.041, 3.114], [9.751, 3.111, 7.321], [8.011, 2.361, 9.168], [2.917, 0.839, 9.809], [0.372, 1.459, 1.09], [6.423, 5.807, 4.482], [9.968, 8.437, 2.838], [5.883, 9.546, 6.605], [0.462, 7.513, 7.711], [6.396, 7.946, 10.137], [2.97, 7.205, 1.763], [8.033, 2.633, 1.355], [3.719, 1.025, 1.52], [5.842, 3.031, 3.358], [3.439, 7.093, 7.184], [7.225, 3.901, 6.967], [4.183, 8.02, 4.634], [4.162, 3.456, 8.741], [0.494, 4.618, 2.403], [2.542, 2.221, 3.754], [8.237, 5.513, 2.213], [4.206, 6.134, 9.875], [2.289, 3.89, 0.463], [4.801, 0.18, 4.284], [7.311, 5.023, 9.603], [1.459, 7.496, 4.765], [3.51, 8.9, 10.277], [5.114, 9.35, 1.583], [3.445, 4.92, 3.301], [1.544, 6.577, 10.227], [1.801, 2.194, 6.939], [8.238, 10.033, 0.777], [9.058, 5.67, 7.849], [8.194, 0.758, 6.487], [5.325, 3.321, 0.515], [7.9, 0.706, 3.212], [8.656, 3.238, 4.167], [9.915, 4.327, 10.07], [6.647, 6.814, 7.182], [9.207, 6.368, 4.838], [0.336, 0.095, 4.819], [1.371, 4.774, 8.119], [5.703, 0.444, 10.112], [4.665, 1.59, 6.69], [8.574, 9.039, 5.391], [5.591, 6.124, 1.743], [4.015, 4.14, 6.004], [0.121, 0.202, 8.276], [2.97, 10.191, 6.533], [0.412, 9.312, 10.556], [2.154, 9.715, 2.577]], "Sn": [[10.65, 6.039, 9.113], [7.629, 6.992, 8.877], [4.75, 7.526, 0.615]], "Zn": [[9.544, 4.884, 3.496], [8.331, 4.533, 0.627], [0.144, 6.62, 5.948], [2.796, 4.749, 9.452], [1.74, 3.994, 3.766], [9.201, 1.259, 8.186], [9.158, 0.956, 1.37], [10.244, 8.988, 8.688], [6.948, 9.785, 2.325], [8.316, 2.643, 5.926], [9.546, 8.545, 0.956], [1.859, 8.615, 0.926], [9.114, 0.209, 4.676], [7.058, 9.79, 9.878], [6.707, 2.046, 10.548], [0.388, 3.397, 0.755], [4.004, 9.419, 3.259], [5.448, 4.645, 9.734], [3.569, 2.474, 0.192], [2.901, 7.521, 8.961], [3.183, 2.39, 5.544], [5.412, 3.367, 7.213], [2.719, 5.434, 6.584], [1.025, 0.437, 10.074], [1.869, 5.643, 1.357], [5.077, 4.529, 4.509], [0.806, 9.136, 3.841], [1.129, 0.346, 6.54], [5.272, 7.633, 6.186], [4.476, 1.677, 3.169], [3.048, 6.782, 3.702], [3.371, 1.635, 8.162], [7.67, 5.649, 5.987], [2.612, 8.427, 6.0], [4.745, 4.363, 1.965], [1.811, 0.957, 2.44]]}}, "structure_relaxed_by_dft": {"cubic_cell_side_angstrom": 10.632, "positions_angstrom": {"Al": [[0.726, 3.572, 6.938], [7.61, 9.695, 6.676], [8.433, 3.957, 8.434], [4.646, 10.596, 5.988], [6.847, 6.359, 2.881], [4.195, 10.482, 0.212], [8.779, 7.931, 4.041], [7.508, 2.481, 3.056]], "O": [[8.164, 9.083, 8.281], [1.039, 4.647, 5.536], [9.236, 7.235, 10.056], [7.286, 8.03, 3.111], [9.728, 3.103, 7.315], [7.986, 2.351, 9.151], [2.904, 0.823, 9.781], [0.366, 1.447, 1.094], [6.406, 5.814, 4.486], [9.943, 8.412, 2.825], [5.875, 9.515, 6.594], [0.475, 7.5, 7.696], [6.38, 7.931, 10.117], [2.959, 7.178, 1.759], [8.022, 2.634, 1.355], [3.713, 1.025, 1.51], [5.838, 3.035, 3.362], [3.423, 7.084, 7.161], [7.211, 3.892, 6.961], [4.174, 7.995, 4.62], [4.147, 3.426, 8.74], [0.486, 4.6, 2.386], [2.551, 2.213, 3.746], [8.209, 5.508, 2.213], [4.197, 6.116, 9.838], [2.27, 3.868, 0.45], [4.819, 0.175, 4.264], [7.295, 5.009, 9.578], [1.447, 7.473, 4.752], [3.486, 8.876, 10.248], [5.097, 9.328, 1.566], [3.435, 4.896, 3.308], [1.533, 6.566, 10.21], [1.804, 2.194, 6.925], [8.207, 10.016, 0.761], [9.035, 5.663, 7.819], [8.181, 0.755, 6.467], [5.316, 3.316, 0.529], [7.869, 0.708, 3.201], [8.659, 3.22, 4.159], [9.876, 4.307, 10.018], [6.613, 6.77, 7.173], [9.183, 6.354, 4.826], [0.347, 0.125, 4.779], [1.366, 4.767, 8.095], [5.674, 0.452, 10.068], [4.672, 1.589, 6.668], [8.576, 9.012, 5.384], [5.565, 6.109, 1.744], [4.009, 4.136, 6.015], [0.129, 0.204, 8.251], [2.97, 10.183, 6.511], [0.394, 9.282, 10.532], [2.152, 9.687, 2.562]], "Sn": [[10.621, 6.027, 9.09], [7.599, 6.976, 8.856], [4.731, 7.503, 0.606]], "Zn": [[9.527, 4.881, 3.491], [8.303, 4.524, 0.629], [0.14, 6.601, 5.939], [2.79, 4.743, 9.422], [1.724, 3.971, 3.756], [9.18, 1.251, 8.174], [9.137, 0.948, 1.365], [10.22, 8.973, 8.666], [6.918, 9.772, 2.315], [8.29, 2.635, 5.917], [9.498, 8.515, 0.949], [1.83, 8.572, 0.928], [9.096, 0.219, 4.652], [7.035, 9.78, 9.828], [6.686, 2.036, 10.534], [0.371, 3.375, 0.736], [3.996, 9.394, 3.247], [5.44, 4.629, 9.713], [3.568, 2.468, 0.167], [2.869, 7.522, 8.927], [3.19, 2.388, 5.529], [5.41, 3.353, 7.216], [2.711, 5.425, 6.562], [1.023, 0.429, 10.054], [1.865, 5.614, 1.349], [5.066, 4.531, 4.52], [0.808, 9.117, 3.827], [1.122, 0.355, 6.511], [5.257, 7.601, 6.17], [4.486, 1.671, 3.144], [3.034, 6.758, 3.693], [3.364, 1.6, 8.133], [7.667, 5.63, 5.984], [2.604, 8.417, 5.976], [4.728, 4.348, 1.973], [1.802, 0.955, 2.446]]}}, "run_times": ["melt and quench on the learned potential PET-MAD-S 1.6 (with VASP's single points, to correct its pressure), 6 runs (99 to 101 atoms): 2,279 to 5,729 s each on 16 vCPUs (AMD EPYC, Intel Xeon).", "r²SCAN+rVV10 relaxation in VASP, 6 runs (99 to 101 atoms): 961 to 5,396 s each on 16 vCPUs (AMD EPYC, Intel Xeon).", "r²SCAN response to a field in VASP, 4 runs (99 to 101 atoms): 1,239 to 3,659 s each on 16 vCPUs (AMD EPYC, Intel Xeon).", "r²SCAN+rVV10 force constants in VASP, 4 runs (99 to 101 atoms): 1,666 to 2,028 s each on 16 vCPUs (AMD EPYC).", "r²SCAN+rVV10 elastic constants in VASP, 6 runs (99 to 101 atoms): 2,138 to 3,805 s each on 16 vCPUs (AMD EPYC).", "HSE06 levels in VASP, 4 runs (99 to 101 atoms): 285 to 427 s each on 16 vCPUs (AMD EPYC).", "r²SCAN optical spectrum in VASP, 4 runs (99 to 101 atoms): 1,788 to 2,132 s each on 16 vCPUs (AMD EPYC)."]}